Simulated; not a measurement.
{"formula": "Cs3LaU2Se9", "space_group": "P-3m1", "property": "Bader charges", "method": {"name": "r²SCAN+rVV10, with Bader's analysis of the density", "program": "our DFT code", "known_error": "In our tests on over 100 crystals, our DFT code's and VASP's mean charges of an element differed by 0.01 e in the median, and by about 0.3 e at most, in perchlorates, where our DFT code's match a calculation with all the electrons."}, "notes": ["Sites are numbered by element in the order of the structure's list, and are given only where an element's atoms differ by 0.05 e or more.", "A Bader charge is not an oxidation state: in a salt it's usually smaller, and in an alloy it also counts how the atoms share the space.", "Our own script averages the atoms' charges, and gives any maximum of the density on a bond between two like atoms of a non-metal or metalloid to those atoms.", "The values leave out spin–orbit coupling.", "The remaining notes are on the crystal's structure and ground state.", "The ground state's two gaps alone don't show whether spin–orbit coupling has inverted the bands.", "With spin–orbit coupling a gap in r²SCAN+rVV10 is usually too narrow, unless the bands are inverted, so it needn't be nearer the real one than the gap without."], "caution": "The crystal's structure or ground state is in some doubt; see the notes after the results.", "structure": {"cell": {"a": 7.793, "c": 9.609}, "sites": [["Cs", "1a", 0, 0, 0], ["Cs", "2d", "1/3", "2/3", 0.3364], ["La", "1b", 0, 0, 0.5], ["U", "2d", "1/3", "2/3", 0.8391], ["Se", "3e", 0.5, 0, 0], ["Se", "6i", 0.1744, 0.8256, 0.6823]], "relaxed_in": "r²SCAN+rVV10", "starting_structure": "a calculated one from the Alexandria database"}, "values": {"mean_charges_e": {"Cs": 0.81, "La": 1.83, "U": 1.99, "Se": -0.92}, "charges_of_unlike_sites_e": {"Se1": -0.87, "Se2": -0.94}, "mean_basin_volumes_Å3": {"Cs": 38.0, "La": 21.8, "U": 18.8, "Se": 36.9}}, "ground_state": {"method": "r²SCAN+rVV10", "program": "our DFT code", "energy_above_hull_meV_per_atom": 84, "magnetic_order": "none"}, "notes_on_the_results": {"notes": ["The remaining notes are on the crystal's structure and ground state.", "In r²SCAN+rVV10, a gap as narrow as this crystal's is often half the real one, or less."]}, "run_times": {"this_property": ["Our DFT code, r²SCAN+rVV10 single point with Bader charges (15 atoms, 100 k-points): 1.8 min on 4 vCPUs (Intel Xeon)."]}}